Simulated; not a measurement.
{"formula": "Pr2AuP3", "space_group": "Pnma", "property": "optical response and colour of a metal", "method": {"name": "r²SCAN", "program": "our DFT code", "known_error": "In our tests on 21 metals, its reflectance near 633 nm missed the measured one by 4 percentage points in the median, but by 19 to 28 in copper, TiN and AuAl₂, and in an earlier test by 38 in VN."}, "notes": ["The spectrum is that of independent particles, without local fields or spin–orbit coupling. The free electrons' damping isn't calculated, but taken as 0.1 eV. The transitions between bands are smeared by 0.1 eV, and their lifetimes, which would smooth peaks and dips, are left out.", "A reflectance is a flat surface's at normal incidence, and the colour is that of its mirror reflection in daylight. They and ε are means over polarisations. The film is free-standing and has that mean ε, and the sunlight is AM1.5G. The sphere is far smaller than the wavelength, and a value for a range is a mean over photon energy.", "The 4f electrons of Pr are held in the core, so every transition from or to them is missing.", "The lowest plasmon is taken as the first energy at which ε₁ rises through zero with an ε₂ under 2, or under 5 if that zero is sharp. The strongest peak of energy loss can lie far higher. Over 8 eV ε₁ often grazes zero, so the plasmon can be many eV wide, and another zero could have counted. Its energy hasn't been tested against measurement.", "The remaining notes are on the crystal's structure and ground state.", "Pr is calculated as trivalent, with its 4f electrons held in the core, so their moment and levels are left out. Its PAW file is pslibrary's, regenerated with an added f projector that was set by agreement with VASP.", "The ground state's values with spin–orbit coupling are our DFT code's without it, plus the changes that VASP finds in r²SCAN, since our DFT code can't add it with our PAW files that hold 4f electrons in the core."], "structure": {"cell": {"a": 7.793, "b": 4.217, "c": 16.391}, "sites": [["Pr", "4c", 0.0917, 0.25, 0.2064], ["Pr", "4c", 0.2356, 0.25, 0.4791], ["Au", "4c", -0.0034, 0.25, 0.6433], ["P", "4c", 0.036, 0.25, 0.9048], ["P", "4c", 0.2031, 0.25, 0.7975], ["P", "4c", 0.3857, 0.25, 0.0918]], "relaxed_in": "r²SCAN", "starting_structure": "a measured one from the Crystallography Open Database"}, "values": {"unscreened_plasma_energy_of_free_electrons_eV": 1.38, "least_unscreened_plasma_energy_over_polarisations_eV": 0.96, "polarisation_of_plasmon_and_onset": "along b", "lowest_plasmon_eV": 15.64, "interband_onset_eV": null, "reflectance_percent": {"450 nm": 46, "550 nm": 45, "633 nm": 44, "650 nm": 44}, "permittivity_at_633_nm": {"ε1": 13, "ε2": 15}, "interband_ε2": {"0.5 eV": 14, "0.75 eV": 15, "1 eV": 13, "1.25 eV": 12, "1.5 eV": 15, "2 eV": 15, "3 eV": 15, "5 eV": 9.4}, "colour_CIELAB": {"L*": 73, "a*": -2, "b*": 0, "C*": 2}, "sunlight_absorbed_by_an_opaque_piece_percent": 55, "daylight_through_a_10_nm_film_percent": 26, "width_of_hyperbolic_range_eV": 0.0, "absorption_of_a_small_sphere_in_water_um2_per_um3": {"400 to 700 nm": 11, "700 to 1350 nm": 3.6}, "mean_interband_ε2_from_800_to_2500_nm": 14}, "ground_state": {"method": "r²SCAN", "program": "our DFT code", "energy_above_hull_meV_per_atom": 40, "magnetic_order_without_4f_moments": "none"}, "notes_on_the_results": {"notes": ["The free electrons' plasma energy is 1.38 eV (1.1 along a, 1.9 along b and 1.0 along c). The plasmon is given for light polarised along b, where the crystal conducts best. That polarisation's ε₁ first rises through zero at 0.36 eV, but with an ε₂ of 17 that is too damped to count as a plasmon. The lowest zero that is sharp, or has little loss, is the plasmon at 15.64 eV.", "Up to 8 eV, the mean ε₂ of the transitions between bands has local peaks of 15 at 0.8 eV and 18 at 2.4 eV. For light polarised along b, the ε₂ of the transitions between bands is already over 1 at 0.3 eV, the lowest energy that is looked at, so no onset is given. A clear window, in which it stays under 1 just above the plasmon, is looked for only where the plasmon lies under 5 eV.", "At 633 nm, depending on the polarisation, it reflects 45% along a, 40% along b and 47% along c, a contrast of 7 points.", "The absorption of a small sphere of it in water has no strong, clear peak between 0.5 and 5 eV, but rises to 50 μm² per μm³ by 5 eV. The sphere's plasmon needs ε₁ near −3.5 and a small ε₂.", "From 4.49 eV to 5.15 eV, ε₁ is negative for one polarisation and positive for another, and that is the widest of several such stretches. But to count as hyperbolic it has to be larger in size than ε₂ in both, and no such range is 0.05 eV wide. Within that stretch it comes nearest at 4.92 eV, where ε is 0.47 + 9.4i along a, 0.61 + 8.9i along b and −0.79 + 9.8i along c."]}, "run_times": {"this_property": ["Our DFT code, r²SCAN single point with independent-particle optics (24 atoms, 112 k-points, 56-point k-mesh for the optics, 305 bands, k·p interpolation between the k-points): 86 s on 16 vCPUs (AMD EPYC)."]}}